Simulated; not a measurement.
{"material": "Rh(111) on TiO₂-ended SrTiO₃(001) (cubic perovskite structure)", "family": "metal films on oxides and halides", "design": {"metal": "Rh(111)", "substrate": "SrTiO3(001):TiO2"}, "interface": "Rh(111) on TiO₂-ended SrTiO₃(001) (cubic perovskite structure)", "metal_structure": "fcc", "model": "A clean film on a clean face, at 0 K. It is strained to a common cell with at least six of its atoms to a layer, and never to a smaller one or a multiple of that, even where the two lattices match, so it usually meets the face at many different sites. The work of adhesion is the work to part them, or twice the metal's surface energy if that is less. The contact angle follows from it by the Young–Dupré equation.", "method": "r²SCAN+rVV10 with PAW at 450 eV, in the DFT code. The learned potential PET-MAD searched for the face's reconstruction and the film's placing, and DFT relaxed the lowest that it found, with the ceramic's lower half held and the film's outer layers rigid. There is no dipole correction. Each material's crystal and surface energy, and an insulator's band edges, were calculated once beforehand, and aren't among this design's timed runs.", "check_against_measurements": {"summary": "The work of adhesion was compared with published wetting, mostly read at second hand (Harding 1970, Ogino 1973, Li 1992, Gladkikh 2015, and others). Nearly all is of liquid drops, whose works were divided by 0.78, the median ratio of the liquids' measured tensions to the calculated surface energies. On 46 pairs, changes were 0.73 J/m² off, against 0.84 for predicting none, but changes of substrate alone were no better than predicting none, and Fe, Co and Ni on silica came out about 1 J/m² too low. So the least change is supported only for a change of metal. A single contact angle, fitted to all pairs, does better, at 0.60. Pairs that reacted in the laboratory were left out, though some are allowed here, such as Ti on MgO. The angle was not scored, and the height and the barrier are unchecked. Three pairs that were found later, on Y₂O₃ and BaTiO₃, were missed by 0.4 to 0.6 J/m², and leave those figures nearly as they are. Only 16 of the listed crystals were compared, so the rest are unchecked, as are films of Sb, Bi and compounds.", "properties": {"work of adhesion": {"bar": "missed, with an error in a change of 0.73 J/m² where at most 0.45 was allowed, and 73% of signs right where 80% were needed", "least_change_taken_as_resolved": "0.8 J/m²"}}, "failed": {"a work of adhesion's change between two substrates": "an error in a change of 0.68 J/m², against a bar of 0.45 and 0.60 for predicting no change"}}, "warnings": ["A barrier below about 1 eV may be no barrier at all, since r²SCAN's Fermi level stops near its own conduction edge, which lies up to 0.8 eV below HSE06's.", "There is no Hubbard U, and no spin unless the metal is a magnet, so electrons that pass to the oxide's cations are poorly described."], "work_of_adhesion_J_per_m2": 1.74, "work_to_part_J_per_m2": 1.74, "work_to_part_before_sides_relax_J_per_m2": 2.32, "work_to_part_by_PET_MAD_J_per_m2": 1.11, "given_back_as_sides_relax_J_per_m2": {"film": 0.15, "ceramic": 0.42}, "contact_angle_degrees": 110, "metal_surface_energy_J_per_m2": 2.67, "ceramic_surface_energy_mean_of_both_faces_J_per_m2": 1.43, "first_layer_above_highest_ceramic_atom_angstrom": 2.1, "first_layer_to_nearest_ceramic_atom": {"Rh–Sr": {"least_angstrom": 4.22, "mean_angstrom": 4.46, "film_atoms": 12, "film_atoms_near_the_least": 9, "near_means_within_angstrom": 0.35}, "Rh–O": {"least_angstrom": 2.12, "mean_angstrom": 2.41, "film_atoms": 12, "film_atoms_near_the_least": 8, "near_means_within_angstrom": 0.35}, "Rh–Ti": {"least_angstrom": 2.47, "mean_angstrom": 2.76, "film_atoms": 12, "film_atoms_near_the_least": 7, "near_means_within_angstrom": 0.35}}, "in_the_top_angstrom_of_a_cell_of_the_bare_face": "2 O and 1 Ti", "area_angstrom2": 75.9, "film_principal_strains": [0.0287, -0.0101], "angle_as_laid_between_film_shortest_in_plane_bond_and_face_shortest_repeat_degrees": 14.0, "k_mesh": [5, 2, 1], "electron_barrier_with_HSE06_edges_eV": 0.59, "ceramic_HSE06_gap_on_its_mesh_eV": 3.36, "barrier_range_over_the_middle_atoms_eV": 0.27, "barrier_definition": "The bulk's HSE06 conduction edge, lined up on the electrostatic potential at the slab's middle atoms, less the slab's r²SCAN+rVV10 Fermi level. The range is the span of those atoms' line-ups. That span is between single sites of a thin, relaxed slab, and isn't the mean's error. In 173 test designs the innermost atoms alone moved the mean by at most about 0.25 eV.", "bulk_HSE06_and_r2SCAN_edges_seconds_on_16_CPUs": 19, "structure_relaxed_by_PET_MAD": {"cell_angstrom": [[3.897, 3.897, 0.0], [-11.691, 7.794, 0.0], [0.0, 0.0, 29.57]], "elements": ["Sr", "Sr", "Sr", "Sr", "Sr", "O", "O", "O", "O", "O", "Ti", "Ti", "Ti", "Ti", "Ti", "O", "O", "O", "O", "O", "O", "O", "O", "O", "O", "Sr", "Sr", "Sr", "Sr", "Sr", "O", "O", "O", "O", "O", "Ti", "Ti", "Ti", "Ti", "Ti", "O", "O", "O", "O", "O", "O", "O", "O", "O", "O", "Sr", "Sr", "Sr", "Sr", "Sr", "O", "O", "O", "O", "O", "Ti", "Ti", "Ti", "Ti", "Ti", "O", "O", "O", "O", "O", "O", "O", "O", "O", "O", "Rh", "Rh", "Rh", "Rh", "Rh", "Rh", "Rh", "Rh", "Rh", "Rh", "Rh", "Rh", "Rh", "Rh", "Rh", "Rh", "Rh", "Rh", "Rh", "Rh", "Rh", "Rh", "Rh", "Rh", "Rh", "Rh", "Rh", "Rh", "Rh", "Rh", "Rh", "Rh", "Rh", "Rh", "Rh", "Rh", "Rh", "Rh", "Rh", "Rh", "Rh", "Rh", "Rh", "Rh", "Rh", "Rh", "Rh", "Rh"], "positions_angstrom": [[-7.793, 7.795, 5.688], [-3.896, 3.898, 5.688], [-3.896, 7.795, 5.688], [-11.69, 7.795, 5.688], [0.001, 3.898, 5.688], [-5.846, 9.743, 5.5], [-1.949, 5.846, 5.5], [-5.846, 5.846, 5.5], [1.948, 1.948, 5.5], [-1.949, 1.948, 5.5], [-5.844, 9.743, 7.4], [-1.947, 5.846, 7.4], [-5.844, 5.846, 7.4], [-9.741, 9.743, 7.4], [-1.947, 1.949, 7.4], [-7.794, 9.743, 7.446], [-3.897, 5.846, 7.446], [-7.794, 5.846, 7.446], [0.0, 1.949, 7.446], [0.0, 5.846, 7.446], [-5.844, 7.794, 7.447], [-1.947, 3.897, 7.447], [-5.844, 3.897, 7.447], [-9.741, 7.794, 7.447], [1.95, 3.897, 7.447], [-7.794, 7.794, 9.417], [-3.897, 3.897, 9.417], [-3.897, 7.794, 9.417], [0.0, 0.0, 9.417], [0.0, 3.897, 9.417], [-5.846, 9.743, 9.417], [-1.949, 5.846, 9.417], [-5.846, 5.846, 9.417], [1.948, 1.948, 9.417], [-1.949, 1.948, 9.417], [-5.862, 9.733, 11.354], [-1.969, 5.846, 11.317], [-5.866, 5.82, 11.338], [1.914, 1.936, 11.336], [-1.954, 1.94, 11.315], [-7.786, 9.738, 11.436], [-3.883, 5.842, 11.367], [-7.772, 5.85, 11.345], [-0.002, 1.962, 11.323], [0.015, 5.859, 11.387], [-5.831, 7.798, 11.433], [-1.927, 3.906, 11.383], [-5.832, 3.89, 11.329], [-9.743, 7.81, 11.347], [1.959, 3.906, 11.369], [-7.835, 7.75, 13.284], [-3.894, 3.892, 13.275], [-3.937, 7.782, 13.342], [-7.806, 11.647, 13.33], [0.008, 3.907, 13.273], [-5.712, 9.869, 13.334], [-1.947, 5.88, 13.351], [-5.804, 5.714, 13.348], [1.808, 1.991, 13.347], [-1.907, 1.955, 13.351], [-6.01, 9.576, 15.231], [-1.912, 5.831, 15.242], [-5.851, 5.789, 15.273], [-9.796, 9.727, 15.268], [-1.934, 1.985, 15.24], [-7.837, 9.648, 14.982], [-3.777, 6.178, 15.417], [-7.736, 5.571, 15.403], [0.024, 2.414, 15.367], [0.013, 5.553, 15.319], [-5.959, 7.754, 14.994], [-2.254, 3.911, 15.321], [-5.386, 3.925, 15.364], [-10.01, 7.857, 15.394], [2.265, 4.019, 15.41], [-3.152, 6.117, 17.495], [-10.161, 15.258, 17.445], [-5.646, 6.769, 17.674], [-1.141, 7.97, 17.448], [-12.004, 13.235, 17.443], [-8.789, 9.937, 17.665], [-4.27, 11.311, 17.676], [-3.697, 8.747, 17.506], [-11.502, 10.544, 17.456], [-6.843, 11.863, 17.506], [-6.26, 9.319, 17.732], [-9.492, 12.41, 17.496], [-2.581, 7.579, 19.669], [-13.6, 12.807, 19.666], [-5.127, 8.242, 19.802], [-4.535, 5.597, 19.736], [-11.656, 14.733, 19.658], [-8.373, 11.514, 19.741], [-7.772, 8.87, 19.815], [-3.213, 10.173, 19.764], [-11.029, 12.108, 19.677], [-10.378, 9.549, 19.712], [-5.808, 10.85, 19.781], [-9.093, 14.072, 19.66], [-2.116, 9.08, 21.883], [-1.467, 6.482, 21.883], [-4.714, 9.729, 21.883], [-4.065, 7.131, 21.883], [-3.415, 4.533, 21.883], [-7.962, 12.977, 21.883], [-7.312, 10.379, 21.883], [-6.663, 7.781, 21.883], [-10.56, 13.626, 21.883], [-9.91, 11.028, 21.883], [-9.261, 8.43, 21.883], [-12.508, 11.678, 21.883], [-2.982, 6.049, 24.07], [-10.127, 15.142, 24.07], [-5.58, 6.698, 24.07], [-1.034, 7.997, 24.07], [-12.075, 13.194, 24.07], [-8.828, 9.946, 24.07], [-4.281, 11.245, 24.07], [-3.632, 8.647, 24.07], [-11.426, 10.595, 24.07], [-6.879, 11.894, 24.07], [-6.23, 9.296, 24.07], [-9.477, 12.544, 24.07]]}, "structure_relaxed_by_DFT": {"cell_angstrom": [[3.897, 3.897, 0.0], [-11.691, 7.794, 0.0], [0.0, 0.0, 29.57]], "elements": ["Sr", "Sr", "Sr", "Sr", "Sr", "O", "O", "O", "O", "O", "Ti", "Ti", "Ti", "Ti", "Ti", "O", "O", "O", "O", "O", "O", "O", "O", "O", "O", "Sr", "Sr", "Sr", "Sr", "Sr", "O", "O", "O", "O", "O", "Ti", "Ti", "Ti", "Ti", "Ti", "O", "O", "O", "O", "O", "O", "O", "O", "O", "O", "Sr", "Sr", "Sr", "Sr", "Sr", "O", "O", "O", "O", "O", "Ti", "Ti", "Ti", "Ti", "Ti", "O", "O", "O", "O", "O", "O", "O", "O", "O", "O", "Rh", "Rh", "Rh", "Rh", "Rh", "Rh", "Rh", "Rh", "Rh", "Rh", "Rh", "Rh", "Rh", "Rh", "Rh", "Rh", "Rh", "Rh", "Rh", "Rh", "Rh", "Rh", "Rh", "Rh", "Rh", "Rh", "Rh", "Rh", "Rh", "Rh", "Rh", "Rh", "Rh", "Rh", "Rh", "Rh", "Rh", "Rh", "Rh", "Rh", "Rh", "Rh", "Rh", "Rh", "Rh", "Rh", "Rh", "Rh"], "positions_angstrom": [[-7.793, 7.795, 5.688], [-3.896, 3.898, 5.688], [-3.896, 7.795, 5.688], [-11.69, 7.795, 5.688], [0.001, 3.898, 5.688], [-5.846, 9.743, 5.5], [-1.949, 5.846, 5.5], [-5.846, 5.846, 5.5], [1.948, 1.948, 5.5], [-1.949, 1.948, 5.5], [-5.844, 9.743, 7.4], [-1.947, 5.846, 7.4], [-5.844, 5.846, 7.4], [-9.741, 9.743, 7.4], [-1.947, 1.949, 7.4], [-7.794, 9.743, 7.446], [-3.897, 5.846, 7.446], [-7.794, 5.846, 7.446], [0.0, 1.949, 7.446], [0.0, 5.846, 7.446], [-5.844, 7.794, 7.447], [-1.947, 3.897, 7.447], [-5.844, 3.897, 7.447], [-9.741, 7.794, 7.447], [1.95, 3.897, 7.447], [-7.794, 7.794, 9.417], [-3.897, 3.897, 9.417], [-3.897, 7.794, 9.417], [0.0, 0.0, 9.417], [0.0, 3.897, 9.417], [-5.846, 9.743, 9.417], [-1.949, 5.846, 9.417], [-5.846, 5.846, 9.417], [1.948, 1.948, 9.417], [-1.949, 1.948, 9.417], [-5.849, 9.736, 11.356], [-1.956, 5.85, 11.323], [-5.857, 5.823, 11.343], [1.927, 1.935, 11.342], [-1.942, 1.942, 11.322], [-7.793, 9.745, 11.428], [-3.891, 5.84, 11.36], [-7.778, 5.847, 11.327], [-0.01, 1.956, 11.313], [0.009, 5.864, 11.376], [-5.841, 7.797, 11.428], [-1.931, 3.907, 11.373], [-5.842, 3.887, 11.314], [-9.746, 7.811, 11.326], [1.945, 3.905, 11.362], [-7.83, 7.759, 13.277], [-3.889, 3.901, 13.277], [-3.922, 7.787, 13.334], [-7.803, 11.66, 13.328], [0.015, 3.91, 13.274], [-5.707, 9.885, 13.302], [-1.948, 5.88, 13.332], [-5.819, 5.702, 13.321], [1.803, 1.976, 13.322], [-1.911, 1.956, 13.333], [-5.986, 9.599, 15.214], [-1.909, 5.842, 15.228], [-5.843, 5.82, 15.255], [-9.772, 9.734, 15.254], [-1.927, 1.992, 15.228], [-7.841, 9.643, 14.952], [-3.8, 6.149, 15.369], [-7.765, 5.605, 15.386], [0.018, 2.374, 15.33], [0.005, 5.561, 15.283], [-5.95, 7.755, 14.94], [-2.251, 3.909, 15.288], [-5.433, 3.923, 15.328], [-10.001, 7.831, 15.374], [2.235, 4.002, 15.364], [-3.158, 6.111, 17.436], [-10.184, 15.226, 17.397], [-5.662, 6.759, 17.605], [-1.156, 7.97, 17.404], [-12.027, 13.23, 17.391], [-8.806, 9.929, 17.6], [-4.291, 11.29, 17.583], [-3.708, 8.741, 17.436], [-11.504, 10.541, 17.413], [-6.853, 11.862, 17.434], [-6.289, 9.294, 17.646], [-9.517, 12.397, 17.44], [-2.593, 7.556, 19.605], [-13.617, 12.782, 19.612], [-5.141, 8.228, 19.731], [-4.548, 5.588, 19.672], [-11.666, 14.711, 19.588], [-8.381, 11.498, 19.676], [-7.79, 8.839, 19.753], [-3.232, 10.154, 19.7], [-11.036, 12.092, 19.61], [-10.376, 9.528, 19.653], [-5.824, 10.829, 19.709], [-9.097, 14.052, 19.607], [-2.13, 9.066, 21.805], [-1.48, 6.468, 21.805], [-4.728, 9.715, 21.805], [-4.078, 7.117, 21.805], [-3.428, 4.519, 21.805], [-7.975, 12.963, 21.805], [-7.326, 10.364, 21.805], [-6.676, 7.766, 21.805], [-10.573, 13.612, 21.805], [-9.924, 11.014, 21.805], [-9.274, 8.416, 21.805], [-12.522, 11.664, 21.805], [-2.996, 6.034, 23.992], [-10.14, 15.128, 23.992], [-5.594, 6.684, 23.992], [-1.047, 7.983, 23.992], [-12.089, 13.179, 23.992], [-8.841, 9.932, 23.992], [-4.295, 11.23, 23.992], [-3.645, 8.632, 23.992], [-11.439, 10.581, 23.992], [-6.893, 11.88, 23.992], [-6.243, 9.282, 23.992], [-9.491, 12.53, 23.992]]}, "run_times": ["search of a film's placings with PET-MAD (123 atoms): 93 s on 16 vCPUs (Intel Xeon).", "r²SCAN+rVV10 relaxation of a slab, 5 runs (48 to 123 atoms): 88 to 558 s each on 16 vCPUs (AMD EPYC).", "r²SCAN+rVV10 levels of a slab (123 atoms): 83 s on 16 vCPUs (AMD EPYC)."]}